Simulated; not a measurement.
{"formula": "Cs2TlCrF6", "space_group": "Fm-3m", "property": "orbital make-up of the electronic states", "method": {"name": "r²SCAN+U (U = 1 eV on Cr), with Löwdin's projections of the states", "program": "our DFT code", "known_error": "In our tests on eleven compounds of Cr to Ni, VASP's U, which acts on other orbitals than our DFT code's, gave the d states 1 to 9 points more of the valence edge, in one made the lowest empty state another band's, and moved the d states' centre up by up to 0.4 eV and the anion's p down by up to 0.6 in the five where those were compared, while another choice of orbitals often changes a share by 10 to 60% of itself."}, "notes": ["Our DFT code projects the states on free atoms' orbitals, made orthogonal by Löwdin's method, and our own script averages over energy, so counts and shares are approximate.", "A shell's centre is the mean energy of the middle 80% of its filled states, over all its element's atoms, and its marks are the means around their 10% and 90% points. Its count includes its share of the bonds, so a formally empty shell has one too.", "What a shell has below the lowest energy that is counted, as in the 2s bands of N, O and F, is left out, so its count can be short.", "Energies are from the valence-band top, and states are counted down to −12 eV, or −17 for Cs 5p and Tl 6s. A shell may have gaps between its marks, so its centre is a mean and needn't be a level. Weight in a distant band can pull a mark far out, and the centre too.", "The U lowers the filled states of the shell that it acts on and raises the empty ones, so these figures depend on its size.", "The shares of the highest filled and the lowest empty state are means over any states that are degenerate with them. Those within 0.3 eV can differ, since a flatter band nearby can outweigh that state.", "The rest of the states lies in shells that aren't named, such as most elements' outer s, or in no orbital, as between the atoms. Most metals' empty p shells aren't projected on, so their neighbours' counts and shares take in part of that weight.", "The empty d shell of Cs isn't projected on, so the other atoms' shares take in part of that weight.", "These states are calculated without spin–orbit coupling, which would split Cs 5p and Tl 6p.", "The remaining notes are on the crystal's structure and ground state.", "In our tests on five chlorides and bromides, the gap in r²SCAN with a U was up to 1.5 eV too narrow. We have tested no fluoride, whose gap may be several eV too narrow.", "With spin–orbit coupling a gap in r²SCAN+U is usually too narrow, so it needn't be nearer the real one than the gap without.", "r²SCAN+U can choose the wrong magnetic order, or give one to a crystal that really has none."], "caution": "The crystal's structure or ground state is in some doubt; see the notes after the results.", "values": {"filled_shells": {"Cs 5p": {"electrons_per_atom": 5.9, "centre_eV": -6.79, "lower_mark_eV": -7.0, "upper_mark_eV": -5.8}, "Tl 6s": {"electrons_per_atom": 1.8, "centre_eV": -2.58, "lower_mark_eV": -5.7, "upper_mark_eV": -1.0}, "Tl 6p": {"electrons_per_atom": 0.4, "centre_eV": -4.76, "lower_mark_eV": -6.9, "upper_mark_eV": -2.8}, "Cr 3d": {"electrons_per_atom": 3.9, "centre_eV": -1.84, "lower_mark_eV": -4.6, "upper_mark_eV": 0.0}, "F 2p": {"electrons_per_atom": 5.7, "centre_eV": -3.32, "lower_mark_eV": -4.8, "upper_mark_eV": -2.2}}, "shares_within_0.3_eV_of_the_valence_band_top_percent": {"Cr 3d": 69, "F 2p": 26, "the rest": 4}, "shares_within_0.3_eV_of_the_conduction_band_bottom_percent": {"Cr 3d": 64, "F 2p": 13, "Tl 6p": 13, "the rest": 9}, "shares_of_the_highest_filled_state_percent": {"Cr 3d": 69, "F 2p": 27, "the rest": 3}, "shares_of_the_lowest_empty_state_percent": {"Cr 3d": 60, "Tl 6p": 17, "F 2p": 12, "the rest": 10}}, "structure": {"cell": {"a": 9.172}, "sites": [["Cs", "8c", 0.25, 0.25, 0.25], ["Tl", "4a", 0, 0, 0], ["Cr", "4b", 0.5, 0.5, 0.5], ["F", "24e", 0.2905, 0, 0]], "relaxed_in": "r²SCAN+U (U = 1 eV on Cr)", "starting_structure": "a calculated one from the Materials Project"}, "ground_state": {"method": "r²SCAN+U", "program": "our DFT code", "energy_above_hull_meV_per_atom": 0, "magnetic_order": "antiferromagnetic", "kind_of_order_is_decided_in_this_method": false}, "notes_on_the_results": {"notes": ["The highest energy at which Cs 5p holds most of the states is −6.47 eV, and the next band begins 0.55 eV above that.", "The remaining notes are on the crystal's structure and ground state.", "The magnetic order is undecided, since the lowest states are too close to rank with confidence.", "The gap depends on the order: in r²SCAN+U and on the same k-points, another state, with a net moment of 3.0 μB per formula unit, has a gap that is 0.17 eV narrower."]}, "run_times": {"this_property": ["Our DFT code, r²SCAN+U single point with density of states (20 atoms, 5×5×5 k-mesh, 10×10×10 k-mesh for the density of states, spin-polarised): 31 s on 16 vCPUs (AMD EPYC)."]}}